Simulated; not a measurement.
{"formula": "K2AsS3", "space_group": "C2/m", "property": "spin–orbit splittings at the band edges", "method": {"name": "r²SCAN with spin–orbit coupling", "program": "dft", "known_error": "In our tests on 11 semiconductors with no atom heavier than tellurium, r²SCAN's split-off energies were typically 5% under the measured ones (in Carrier and Wei, arXiv:cond-mat/0403409), while its gaps are usually too narrow, and its spin splittings have had only one test against measurement (Sakano et al., arXiv:1205.3005)."}, "notes": ["The bands, and so the gap, were made self-consistent with spin–orbit coupling, with no atom moved.", "The crystal has an inversion, which with time reversal keeps every level twofold, so no band's spins are split.", "Coordinates of k are in the reciprocal axes of the conventional cell.", "The remaining notes are on the crystal's structure and ground state.", "The gap in r²SCAN+rVV10 is typically 20 to 30% too narrow, by our tests."], "structure": {"cell": {"a": 7.521, "b": 12.078, "c": 8.29, "beta": 106.99}, "sites": [["K", "4g", 0, 0.1571, 0], ["K", "4h", 0, 0.3054, 0.5], ["As", "4i", 0.443, 0, 0.8408], ["S", "4i", 0.3127, 0, 0.2452], ["S", "8j", 0.2198, 0.3516, 0.2284]], "relaxed_in": "r²SCAN+rVV10", "starting_structure": "a calculated one, made by putting other elements into a structure from the Materials Project or the Crystallography Open Database and relaxing it with the learned potential PET-OMat"}, "values": {"r²SCAN_gap_without_the_coupling_eV": 2.34, "r²SCAN_gap_with_the_coupling_eV": 2.34, "valence_top_at": "zone-boundary point k = (0, 1, 0)", "conduction_bottom_at": "zone-boundary point k = (0, 0, 0.5)", "valence_spin_splitting_meV": 0, "valence_spin_splitting_coefficient_α_eV_Å": 0, "conduction_spin_splitting_meV": 0, "conduction_spin_splitting_coefficient_α_eV_Å": 0}, "ground_state": {"method": "r²SCAN+rVV10", "program": "dft", "energy_above_hull_meV_per_atom": 33, "magnetic_order": "none"}, "notes_on_the_results": {"notes": ["Without the coupling, neither edge is a threefold level that lies clear of the other bands, so no split-off energy is given."]}, "run_times": {"this_property": ["r²SCAN single point, 2 runs (12 atoms): 13 s (24 k-points) and 20 s (108 k-points) on 4 vCPUs (Intel Xeon).", "r²SCAN single point with band energies, 2 runs (12 atoms, 24 k-points): 7 s (bands at 47 k-points) and 9 s (bands at 77 k-points) on 16 vCPUs (Intel Xeon).", "r²SCAN single point with band energies (12 atoms, 24 k-points, bands at 10 k-points): 10 s on 4 vCPUs (Intel Xeon).", "r²SCAN+SOC single point with band energies (12 atoms, 24 k-points, with a search for the band edges over many further k-points): 33 s on 16 vCPUs (Intel Xeon).", "Together these used 16 vCPU-minutes."]}}